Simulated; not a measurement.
{"formula": "MgCdTe2", "space_group": "P3m1", "property": "point defect", "of": {"defect": "Te on Cd's site"}, "method": {"name": "HSE06 supercell at one k-point, with the atoms held where r²SCAN+rVV10 left them after a search in PBEsol, and corrected for its size", "program": "VASP 6.6.1, with our DFT code for the band gap and the permittivities, and pydefect 0.10.1 for the correction", "known_error": "This sort of defect wasn't checked systematically, but donors' levels deeper than 0.1 eV were 0.3 eV from measured ones on average, and anion vacancies' 0.5 eV."}, "notes": ["Charges from +4 to −2 were calculated, in a supercell of 48 atoms whose images lie 11.8 Å apart. There, at one mean-value k-point, away from Γ, VASP relaxed 29 defect structures with PBEsol, and then, with r²SCAN+rVV10, the best at each charge that the defect held. A relaxation stops, often at its first step in the second functional, once it is predicted to gain under 4 meV more in the first or 8 meV in the second, and that gain is counted. One that runs out of steps may have up to 50 meV left. The size correction (after Kumagai and Oba) uses a static permittivity of 8.5 to 8.7 by axis.", "The remaining notes are on the crystal's structure and ground state.", "The gap in r²SCAN+rVV10 is typically 20 to 30% too narrow, by our tests.", "With spin–orbit coupling a gap in r²SCAN+rVV10 is usually too narrow, so it needn't be nearer the real one than the gap without."], "caution": "Some of these results are doubtful; see the notes after them.", "values": {"host_band_gap_eV": 2.22, "stable_charges": [2, 1, 0, -2], "further_charges_may_be_stable": true, "transition_levels": [{"charges": "+2/+1", "above_valence_band_eV": 0.28, "below_conduction_band_eV": 1.94}, {"charges": "+1/0", "above_valence_band_eV": 0.61, "below_conduction_band_eV": 1.61}, {"charges": "0/-2", "above_valence_band_eV": 1.65, "below_conduction_band_eV": 0.57}]}, "structure": {"cell": {"a": 4.584, "c": 7.483}, "sites": [["Mg", "1a", 0, 0, 0], ["Cd", "1b", "1/3", "2/3", 0.4951], ["Te", "1a", 0, 0, 0.6266], ["Te", "1b", "1/3", "2/3", 0.1175]], "relaxed_in": "r²SCAN+rVV10", "starting_structure": "a calculated one from the Alexandria database"}, "ground_state": {"method": "r²SCAN+rVV10", "program": "our DFT code", "energy_above_hull_meV_per_atom": 4, "magnetic_order": "none"}, "notes_on_the_results": {"notes": ["VASP then ran HSE06 on five of the defect's structures and on the perfect cell, with the atoms held. Those are the states that were stable in r²SCAN or might become so, and the hybrid hasn't tested any other charge. The valence-band top is the perfect cell's highest level, moved by r²SCAN's step from its k-point to the true top, and the gap of 2.2 eV is HSE06's by our DFT code. These values leave out spin–orbit coupling, which narrows the ground state's gap by 0.25 eV.", "As the Fermi level rises through the gap, the defect's charge goes from +2 to +1, then 0, then −2. (+2/+1) lies 0.28 eV above the valence-band top and 1.94 eV below the conduction-band bottom. (+1/0) lies 0.61 eV above the valence-band top and 1.61 eV below the conduction-band bottom. (0/−2) lies 1.65 eV above the valence-band top and 0.57 eV below the conduction-band bottom. It takes more than one electron at once, but there the charge −1 lies 0.03 eV higher, so near that a negative U isn't shown.", "Counting from the valence-band top, the study from r²SCAN+rVV10's energies, in the same gap, has (+2/+1) at 0.25 eV; (+1/0) at 0.64 eV; (0/−1) at 1.58 eV; (−1/−2) at 1.58 eV.", "At a charge of +2, it has 4 Te at 2.92 to 3.02 Å, where Cd had 4 Te at 2.82 Å. At a charge of +1, with one unpaired electron and 87% of the atoms' spin on two Te, it has 4 Te at 2.91 to 3.37 Å, where Cd had 4 Te at 2.82 Å, and lies 0.6 Å off the site. At a charge of 0, it has 3 Te at 2.93 Å, where Cd had 4 Te at 2.82 Å (of which 1 Te is now 3.69 Å away), and lies 1.0 Å off the site. At a charge of −2, it has 1 Mg at 2.88 Å, 2 Te at 2.88 to 3.17 Å and 1 Cd at 2.91 Å, where Cd had 4 Te at 2.82 Å (of which 2 Te are now 3.93 to 4.05 Å away), and lies 2.0 Å off the site, and one Te atom has moved 1.5 Å away from the defect's site.", "That near the valence-band top, and at so high a charge, (+2/+1) may not lie in the gap at all, given the error of the correction for the cell's size.", "At a charge of −2 it has moved so far that it is really an interstitial beside a vacancy. Only the nearest neighbours are listed, so longer bonds may be left out.", "Another form of this crystal is 1 meV per atom lower, so this one may be unstable to a distortion that this supercell can't hold."]}, "run_times": {"this_property": ["Our DFT code, r²SCAN single point, 2 runs (4 atoms): 5 s (75 k-points) and 7 s (320 k-points) on 4 vCPUs (AMD EPYC).", "Our DFT code, r²SCAN single point with band energies, 3 runs (4 atoms): from 5 s (75 k-points, bands at 7 k-points) to 9 s (75 k-points, bands at 68 k-points) on 4 vCPUs (AMD EPYC), summing to 22 s.", "Our DFT code, HSE06 single point with band energies (4 atoms, 75 k-points, bands at 1 k-point): 17 s on 16 vCPUs (AMD EPYC).", "Our DFT code, r²SCAN DFPT Γ-point phonons, permittivity and Born charges with their ground state (4 atoms, 144 k-points, further k-points of its own for the field's response): 69 s on 4 vCPUs (AMD EPYC).", "pydefect, finite-size charge corrections, 31 runs: 2 to 3 s each on 4 vCPUs, summing to 71 s.", "Its runs, timed or not, include those on the perfect crystal, and the semilocal search for the defect's structures."]}}